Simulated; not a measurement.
{"title": "Al dissolved in Os", "series": ["Al in elemental metals, on the host's site", "Guests in Os, on the host's site"], "method": "Plane-wave PAW DFT in our DFT code, in a neutral periodic cell of the ideal crystal, of fixed size, at 0 K, with no zero-point energy or spin–orbit coupling. The learned potential PET-OMat-S 1.0 proposed starting structures, and gives none of the values. r²SCAN relaxed them with quicker settings: a 3×3×2 k-mesh, a smearing of 0.2 eV, coarser grids, larger cores for a host's late metals, and plane waves that fade out around 390 eV. r²SCAN's energies are single points at those structures, on a 6×6×5 mesh (interpolated from a coarser one) with that cutoff at 570 eV and a search for lower electronic and magnetic states, and are extrapolated from a smearing of 0.1 eV to none. PBEsol, RPBE and optB86b-vdW gave single points on the coarse mesh, with spin only where r²SCAN has moments and with those structures stretched to each one's own lattice, and take r²SCAN's correction for the mesh.", "definitions": "A solution energy is that of putting one guest atom in the crystal, and is positive where that costs energy. The guest comes from face-centred cubic Al. A removed host atom joins the host. A relaxation volume is by how much the defect would swell the crystal at a fixed shape (which the bulk modulus also assumes), from the cell's pressure. The strain energy is roughly what that swelling would take off the solution energy, and hasn't been taken off. A route's highest saddle includes the making of any vacancy, and so is its activation energy in equilibrium, along its easiest direction. Routes and sites that aren't listed aren't compared, and may be lower.", "known_errors": "These solution energies haven't been checked against measurements. In metals, solutes' activation energies by vacancies were on average 6% off the measured ones, and their differences 74%. That misses our mark for the differences. In tests, a final mesh 1.6 times as dense moved 9 solution energies by 0.03 eV on average (0.9% of their size, and 0.06 eV at most). Cells of twice the size moved 15 solution energies by 0.05 eV on average (1.4% of their size, and 0.19 eV at most). VASP in our DFT code's place moved 9 solution energies by 0.01 eV on average (0.3% of their size, and 0.03 eV at most).", "host": {"name": "Os", "structure": "hexagonal close-packed", "space_group": "P6_3/mmc (194)", "r²SCAN lattice constants, Å": [2.738, 2.738, 4.318], "r²SCAN bulk modulus, GPa": 427, "supercell": "96 sites, at least 10.95 Å from their images"}, "sites": {"on the Os site": {"solution energy, eV": {"r²SCAN": -0.16, "PBEsol": -0.01, "RPBE": -0.1, "optB86b-vdW": -0.06}, "agreement": "r²SCAN, PBEsol, RPBE and optB86b-vdW put it from -0.16 to -0.01 eV, a spread of 94% of r²SCAN's value.", "in r²SCAN": {"guest's nearest atoms' distances, Å": {"Os": [2.7, 2.7, 2.7, 2.7, 2.7, 2.7, 2.76, 2.76, 2.76, 2.76, 2.76, 2.76]}, "guest's Bader charge, e": 2.25, "guest's Bader volume, Å³": 4.3, "guest's moment, μB": 0.0, "relaxation volume, Å³": 0.2, "those distances in the perfect crystal, Å": {"Os": [2.68, 2.68, 2.68, 2.68, 2.68, 2.68, 2.74, 2.74, 2.74, 2.74, 2.74, 2.74]}, "guest's distance from the site, Å": 0.0, "largest move of a host atom, Å": 0.03, "strain energy of the fixed cell, eV": 0.0, "atoms around the guest (x y z from it, Å)": "Os -1.37 -0.79 -2.18; Os 0.00 1.58 2.18; Os 1.37 -0.79 2.18; Os 0.00 1.58 -2.18; Os 1.37 -0.79 -2.18; Os -1.37 -0.79 2.18; Os 1.39 2.38 0.00; Os -1.39 2.38 0.00; Os -2.76 0.01 0.00; Os 1.37 -2.39 0.00; Os -1.37 -2.39 0.00; Os 2.76 0.01 0.00"}}}, "compared": {"each route's highest saddle over the guest on its lowest site, eV": {"by vacancies": {"r²SCAN": 5.94, "PBEsol": 6.18, "RPBE": 5.57, "optB86b-vdW": 5.86}}}, "run_times": ["r²SCAN relaxation of the perfect supercell, in our DFT code (96 atoms): 90 s on 16 vCPUs (AMD EPYC).", "r²SCAN single points at the full cutoff, on the fine mesh with a search for lower electronic states, and on the coarse mesh, in our DFT code, 2 runs (96 atoms): 1,762 to 2,639 s each on 16 vCPUs (AMD EPYC).", "single points in PBEsol, RPBE, optB86b-vdW, in our DFT code, 2 runs (96 atoms): 238 to 456 s each on 8 vCPUs (AMD EPYC).", "relaxations of a reference crystal or molecule in each functional, in our DFT code, 4 runs (2 to 4 atoms): 8 to 20 s each on 8 vCPUs (AMD EPYC).", "a search for single sites' forms with the learned potential PET-OMat-S 1.0, which only proposes structures (96 atoms): 44 s on 4 vCPUs (Intel Xeon).", "r²SCAN relaxations of one site, in our DFT code (96 atoms): 214 s on 8 vCPUs (AMD EPYC)."]}